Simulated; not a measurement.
{"formula": "TaWTeSe3", "space_group": "Pm", "property": "magnetic ground state among collinear orders", "method": {"name": "r²SCAN+rVV10", "program": "dft", "known_error": "On insulators without a U in our tests, it told rightly whether a magnet has a net moment or is an antiferromagnet in 124 of 135, missed measured ordered moments by 0.4 μB on average, and gave an order to 9 of 22 that really have none. Its competing phases and elements may have used any of our builds. Put on one zero, their energies agreed within 0.13 meV per atom in nine of ten, but about one magnetic run in fifty ended in another state."}, "notes": ["The moments are spins alone, and a site's is that within a sphere whose radius is about 0.4 of its atom's shortest bond.", "The values with spin–orbit coupling rest on a further run, with no atom moved and the spins started along c. All the others leave it out.", "The ground state's two gaps alone don't show whether spin–orbit coupling has inverted the bands.", "With spin–orbit coupling a gap in r²SCAN+rVV10 is usually too narrow, unless the bands are inverted, so it needn't be nearer the real one than the gap without."], "caution": "Some of these results are doubtful; see the notes after them.", "values": {"magnetic_order": "antiferromagnetic", "kind_of_order_is_decided_in_this_method": true, "net_moment_μB_per_formula_unit": 0.0, "site_moments_μB": {"W": [0.2, -0.2]}, "with_spin_orbit": {"sizes_of_spin_moments_μB": {"W": 0.17}}, "without_it_on_the_same_k_points": {"sizes_of_spin_moments_μB": {"W": 0.19}}, "list_of_orders": [{"order": "the ground state's order (spins opposed in all of the W–W pairs at 3.44 Å, none at 6.89 Å and all at 6.92 Å)", "energy_meV_per_magnetic_atom": -14.3}, {"order": "spins opposed in all of the W–W pairs at 3.44 Å, none at 6.89 Å and none at 6.92 Å", "energy_meV_per_magnetic_atom": -14.2}, {"order": "no moments", "energy_meV_per_magnetic_atom": 0}]}, "structure": {"cell": {"a": 5.967, "b": 3.442, "c": 6.929, "beta": 106.43}, "sites": [["Ta", "1a", 0, 0, 0], ["W", "1b", 0.471, 0.5, 0.001], ["Te", "1a", 0.7391, 0, 0.2766], ["Se", "1a", 0.5726, 0, 0.7658], ["Se", "1b", 0.0696, 0.5, 0.7468], ["Se", "1b", 0.2362, 0.5, 0.2541]], "relaxed_in": "r²SCAN+rVV10", "starting_structure": "a calculated one, made by putting other elements into a structure from the Materials Project or the Crystallography Open Database and relaxing it with the learned potential PET-OMat"}, "ground_state": {"method": "r²SCAN+rVV10", "program": "dft", "energy_above_hull_meV_per_atom": 21}, "notes_on_the_results": {"notes": ["By their coarse meshes of k-points, the list's energies can be several meV off.", "Spins are opposed in all of the W–W pairs at 3.44 Å. The spins form alternating (1 1 −1) layers, 2.9 Å apart.", "This is the lowest state found from 14 collinear starts. The list's distances and energies, per W, are from rougher runs with fewer k-points, on the structure relaxed from parallel spins. With the two compared states relaxed and with the full k-points, this state lies 15.0 meV per W below the state without moments.", "In r²SCAN+rVV10, a gap as narrow as this crystal's is often half the real one, or less."]}}